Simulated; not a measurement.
{"formula": "ErFeO3", "space_group": "Pnma", "property": "relaxed structure and ground state", "method": {"name": "r²SCANh", "program": "our DFT code", "in_general": "The crystal is relaxed with density functional theory in our DFT code, a plane-wave PAW code, using r²SCANh, a hybrid of r²SCAN with a tenth of exact exchange, with spin. DFT starts from a learned potential's guess (PET-MAD or PET-OMat) where that lies near the starting structure, and from the starting structure too where the guess goes far. A few collinear magnetic orders are tried wherever a moment survives, and the relaxation keeps the starting symmetry unless such an order lowers it. All this is at 0 K, for perfectly ordered crystals, without zero-point energy, spin–orbit coupling, a Hubbard U or long-range dispersion forces. Here r²SCAN relaxes each crystal first and searches its magnetic orders. r²SCANh then relaxes it again on a coarser k-mesh, and its energy is corrected to the usual mesh by the change that r²SCAN shows between the two. That leaves an error of about 2 meV per atom in an insulator, and up to 20 in a metal. Where both functionals give a crystal no moments and a gap of over 0.15 eV, and r²SCAN shows that the coarser mesh displaces its structure, that is corrected in the same way.", "caveats": ["Holding 4f in the core can leave false steps in formation energy against La and Lu, which keep it in the valence. We haven't measured them in r²SCANh. A frozen 4f shell overstates the lanthanides' contraction. In our r²SCAN tests against measured cells, insulators' volumes were typically 2% too large with Pr or Nd and 1 to 2% too small with Dy to Tm, against 0.5% too large with Y, La or Lu.", "Our PAW files hold the 4f electrons of Er in the core, as those of a trivalent ion, so its 4f moments and levels are left out unless a method treats that shell by name."]}, "notes": ["Er is calculated as trivalent, with its 4f electrons held in the core, so their moment and levels are left out. Its PAW file is pslibrary's, regenerated by Quantum ESPRESSO 7.5's atomic code with an added f projector that was set by agreement with VASP.", "Holding 4f in the core can leave false steps in formation energy against La and Lu, which keep it in the valence. We haven't measured them in r²SCANh. A frozen 4f shell overstates the lanthanides' contraction. In our r²SCAN tests against measured cells, insulators' volumes were typically 2% too large with Pr or Nd and 1 to 2% too small with Dy to Tm, against 0.5% too large with Y, La or Lu."], "values": {"volume_Å3_per_atom": 10.93, "density_g_per_cm3": 8.23, "band_gap_eV": 3.07, "least_direct_gap_eV": 3.07, "magnetic_order_without_4f_moments": "antiferromagnetic", "net_spin_moment_without_4f_moments_μB_per_formula_unit": 0.0, "largest_atomic_spin_moment_without_4f_moments_μB": 3.92}, "structure": {"cell": {"a": 5.558, "b": 7.55, "c": 5.211}, "sites": [["Er", "4c", 0.072, 0.25, 0.479], ["Fe", "4a", 0, 0, 0], ["O", "4c", 0.4566, 0.25, 0.618], ["O", "8d", 0.1939, 0.5602, 0.6909]], "relaxed_in": "r²SCANh", "starting_structure": "a measured one from the Crystallography Open Database", "before_relaxation": {"space_group": "Pnma", "cell": {"a": 5.582, "b": 7.591, "c": 5.263}, "sites": [["Er", "4c", 0.0691, 0.25, 0.4815], ["Fe", "4a", 0, 0, 0], ["O", "4c", 0.4594, 0.25, 0.6137], ["O", "8d", 0.1941, 0.5573, 0.691]]}}, "measured": ["Measured at an unlisted temperature: a = 5.582 Å, b = 7.591 Å and c = 5.263 Å (Marezio et al., Acta Crystallographica B 26, 2008, 1970; COD 2107087). The relaxed volume is 1.9% smaller. In the measured cell, the relaxed fractional coordinates put every atom within 0.03 Å of its measured place."], "notes_on_the_results": {"notes": ["Relaxed ErFeO₃: space group Pnma, 20 atoms in the primitive cell, 10.93 Å³ per atom, 8.23 g/cm³", "Neighbours: Er has 8 O at 2.20 to 2.68 Å [1 more O at 3.18 Å]. Fe has 6 O (2 at 1.99, 2 at 2.00 and 2 at 2.02 Å) [FeO₆ octahedron]. O1 has 2 Fe at 2.00 Å and 2 Er at 2.20 and 2.26 Å. O2 has 2 Fe at 1.99 and 2.02 Å (143° apart) and 3 Er (1 at 2.24, 1 at 2.45 and 1 at 2.68 Å). The shortest Er–Fe distance is 3.04 Å, Er–Er 3.66 Å and Fe–Fe 3.77 Å.", "Formation energy: −2.950 eV per atom, from hcp Er (space group P6_3/mmc), ferromagnetic bcc Fe (space group Im-3m) and O₂ molecules.", "Magnetism: antiferromagnetic, with no net moment. Spins are opposed in all of the Fe–Fe pairs at 3.77 Å and in all at 3.81 Å. The spins form alternating (110) layers, 2.2 Å apart. The pairs that O bridges at over 140° are Fe–O–Fe at 3.77 Å (141°) and 3.81 Å (143°), all opposed. The moments within atomic spheres, whose radii are about 0.4 of each atom's shortest bond and so grow with it, are Fe ±3.92 μB. Er's 4f moment is left out, since its 4f electrons are held in the core. r²SCAN searched the magnetic orders from 18 collinear starts, and its best with opposed spins was then relaxed in r²SCANh, as were parallel spins. In r²SCANh it lies 214 meV per Fe below them. In r²SCAN itself, the best order with opposed spins lies 279 meV per Fe below parallel spins.", "r²SCAN had relaxed the crystal to 10.98 Å³ per atom.", "Band gap (r²SCANh): 3.07 eV, direct, at the zone-boundary point k = (0, 0.5, 0.5). On this structure r²SCAN's gap is 1.64 eV, and direct. Here k is in the reciprocal axes of the conventional cell."]}, "run_times": {"this_calculation": ["The learned potential PET-OMat, first guess at the structure, which DFT may not use (20 atoms): 5 s on 4 vCPUs (AMD EPYC).", "Our DFT code, r²SCAN single point, 7 runs (20 atoms): from 14 s (72 k-points, light settings) to 44 s (64 k-points, spin-polarised, light settings) on 4 vCPUs, summing to 4.0 min.", "Our DFT code, r²SCAN single point, 21 runs (spin-polarised): from 6 s (20 atoms, 72 k-points, light settings) to 52 s (40 atoms, 36 k-points, light settings) on 16 vCPUs, summing to 7.2 min.", "Our DFT code, r²SCAN relaxation, 2 runs (20 atoms, spin-polarised): 36 s (54 k-points, 8 steps) and 43 s (90 k-points, 7 steps) on 16 vCPUs (AMD EPYC).", "Our DFT code, r²SCANh single point, 5 runs (20 atoms, spin-polarised): from 70 s (24 k-points) to 3.8 min (32 k-points) on 16 vCPUs, summing to 11 min.", "Our DFT code, PBEsol+U single point, 2 runs (20 atoms, 18 k-points, spin-polarised): 13 to 15 s each on 4 vCPUs (Intel Xeon).", "Our DFT code, r²SCANh relaxation, 2 runs (20 atoms, 24 k-points, spin-polarised): 3.9 min (4 steps) and 4.0 min (5 steps) on 16 vCPUs (AMD EPYC).", "Our DFT code, r²SCAN single point with band energies, 2 runs (20 atoms, 200 k-points, spin-polarised): 20 s (bands at 5 k-points) and 32 s (bands at 101 k-points) on 16 vCPUs (AMD EPYC).", "Together these used 7.7 vCPU-hours."]}}